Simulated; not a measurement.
{"formula": "BiAl(PO4)2", "space_group": "C2/m", "property": "band gap", "method": {"name": "HSE06, without phonons or spin–orbit coupling, but for the values that name the coupling", "program": "dft", "known_error": "In our tests on 56 compounds of Tl, Pb or Bi, HSE06 without spin–orbit coupling missed the measured gap by 0.5 eV on average, and was usually too wide."}, "notes": ["HSE06's band edges were sought on its k-mesh, at points where the ground state's bands lie at or near their edges, and where its own levels pointed to a narrower gap. So a place that symmetry doesn't fix is usually taken from those bands, and is only rough.", "The change that spin–orbit coupling makes to the gap is from HSE06 made self-consistent with it.", "In our tests on 16 gaps under 4 eV, HSE06 with the coupling was 0.2 eV narrower than measured on average, and it can be 1 eV narrower in an ionic crystal.", "Coordinates of k are in the reciprocal axes of the conventional cell."], "structure": {"cell": {"a": 7.886, "b": 5.163, "c": 6.901, "beta": 92.34}, "sites": [["Bi", "2a", 0, 0, 0], ["Al", "2c", 0, 0, 0.5], ["P", "4i", 0.3592, 0, 0.7198], ["O", "4i", 0.2253, 0, 0.5594], ["O", "4i", 0.2951, 0, 0.9269], ["O", "8j", 0.0282, 0.2534, 0.2973]], "relaxed_in": "r²SCAN", "starting_structure": "a calculated one from the Alexandria database"}, "values": {"band_gap_eV": 5.17, "gap_type": "indirect", "valence_top_at": "near k = (0, 0.45, 0.5)", "conduction_bottom_at": "zone-boundary point k = (0.5, 0.5, 0)", "least_direct_gap_eV": 5.43, "least_direct_gap_at": "Γ", "band_gap_with_spin_orbit_eV": 4.35, "least_direct_gap_with_spin_orbit_eV": 4.5}, "ground_state": {"method": "r²SCAN", "program": "dft", "energy_above_hull_meV_per_atom": 24, "band_gap_eV": 4.22, "band_gap_with_spin_orbit_eV": 3.43, "magnetic_order": "none"}, "run_times": {"this_property": ["HSE06 single point with band energies, 2 runs (12 atoms): 10 s (30 k-points, bands at 3 k-points) and 14 s (48 k-points, bands at 5 k-points) on 16 vCPUs (AMD EPYC).", "HSE06+SOC single point with band energies (12 atoms, 30 k-points, bands at 3 k-points): 54 s on 16 vCPUs (AMD EPYC).", "Together these used 21 vCPU-minutes."]}}